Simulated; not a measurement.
{"step": "Si2H6* → SiH3SiH2* + H*", "covered_by": "Me-amd*, 4 in the cell, or 2.7 a nm²", "abbreviations": {"Me-amd": "N,N'-dimethylacetamidinate, C4H9N2"}, "face": "CoSi₂(111)", "about": "Part of a network of reactions for the thermal atomic layer deposition of CoSi2 on itself. The slab was cut from the crystal at rev-vdW-DF2's lattice (a = 5.349 Å), and is 10.7 Å thick, with its lowest 50% of atoms held and Si outermost. In rev-vdW-DF2 it had the lowest surface energy of 18 endings of 9 low-index faces that aren't polar, each in its smallest cell, at chemical potentials midway between those of the film's equilibria with its two neighbouring solids. In rev-vdW-DF2's tests of this slab with Cl, CO and an adatom, a finer k-mesh than the energies' moved an energy of adsorption by up to 0.02 eV (1.6%), a wider cell (where the site was the same) by 0.01 eV (1.2%), and more held layers by 0.09 eV (7.5%), where the percentages are of those energies' mean size.", "method": "Plane-wave PAW DFT in our DFT code. rev-vdW-DF2 made the structures and vibrations, from starts that learned potentials proposed, and r²SCAN+rVV10, optB88-vdW and RPBE are single points on those structures. optB88-vdW is close kin to rev-vdW-DF2, so their agreement shows little. RPBE has no dispersion, so it binds large fragments too weakly, to the slab and to each other. A star marks what is adsorbed. Energies are electronic, with no zero-point energy unless they say so. PET-MAD ran with D3 dispersion. The slab is Co48Si96, with its lowest 72 atoms held, in a cell of 1.49 nm² by 30 Å, with a dipole correction. Its k-mesh is 2×2 shifted for structures and 3×3 shifted for energies, which are extrapolated from a Gaussian smearing of 0.2 eV. Each energy had a search for lower electronic states. rev-vdW-DF2's also tested for a magnet, and the other methods have spin only where it found one. In a bond or a structure the slab's atoms are marked (s) and the layer's (l), and z is from the slab's highest atom under the layer alone. Atoms count as bonded within 1.22 times the sum of their covalent radii plus 0.1 Å, and hollows of different stacking aren't told apart. Wavenumbers are with the slab held still, so by the reduced mass the stretch of a bond to one of its atoms is too low, by up to about half where that atom is much the lighter. The layer is held still too, so the stretch of a heavy atom's bond to one of its light atoms can be several times too low. The layer's copies are spectators, and whatever the equation names is added to them. Every structure has that same count, which stay whole on the slab but are arranged anew, and its energy is taken against the layer alone, as its own search arranged it, which needn't be the lowest way. What is added can squeeze the spectators into the rest of a small cell, which can cost more than on a wide face at this coverage. Only a metal atom that is added, bare or in a complex, may bond to spectators, and not if one of its ligands is their like. Any other bond to one counts as another species, and so as another step. Whether such a layer would form, or last at a process's temperature, isn't tested here. Each reactant and product is at its lowest found, in a cell of its own with the whole layer. But Si2H6* was sought by landing the free molecule, so a lower form may lie behind a barrier. A path may pass through such a form, and the values still count from the given one.", "the_layer_alone_in_rev-vdW-DF2": {"copies_by_their_bonds": {"N to 1 Co; N to 1 Si": 3, "N to 1 Co and 1 Si; N to 1 Si": 1}}, "search": "The learned potential PET-MAD began 18 scans and 40 guesses with the bonds half made, tried tops in 160 further arrangements of the spectators, and refined the lowest. DFT tried 2 of its lowest paths, and a lower one may exist. Moves between sites, of the spectators too, are taken to be faster than the step.", "known_errors": ["Against 15 barriers of small molecules on Ru, Rh, Ir and NiAl, derived from measurements (three are those of functionals that match molecular beams, one of them RPBE), the mean absolute error was 0.41 eV (46% of the mean size) in rev-vdW-DF2, 0.50 (55%) in r²SCAN+rVV10, 0.35 (39%) in optB88-vdW and 0.16 (18%) in RPBE. On average rev-vdW-DF2 put the 7 from the gas 0.56 eV (77%) too low, the 5 splittings on the surface 0.29 eV (31%) too low and the 3 recombinations 0.28 eV (22%) too high. In rev-vdW-DF2, 29 differences between them of over 0.2 eV (0.87 on average) were 58% off, and 86% had the right sign. So rev-vdW-DF2 missed our pass mark (0.2 eV and 25%, with differences under 50% off and 85% right in sign). RPBE met it. Trends between faces are barely tested. No measured case had a halogen, a precursor or a large ligand, or was on Mo or a silicide.", "That check is of clean faces. Among spectators only two values were checked, water's binding among O on Ru and CO's barrier to burning among O on Rh (with 0.44 of a layer, against the measured 0.5), and the mean absolute error was 0.18 eV (20% of the mean size) in rev-vdW-DF2, 0.33 (37%) in r²SCAN+rVV10, 0.18 (21%) in optB88-vdW and 0.27 (30%) in RPBE. These are too few for a pass.", "A lower arrangement may exist. A fragment that is no step's reactant has seldom had such a start.", "Of 161 random states and tops on covered faces, a search twice as long from another seed found one lower by over 0.1 eV for 29 (18%), by 1.12 eV at most, and only a higher one for 25. It found one for 1 of the 2 that had none.", "In 14 random cases with no spin in the narrower cells, VASP's r²SCAN+rVV10 gave the saddles' heights over their two ends within 0.008 eV of this program's on average (1.0% of their mean size), and 0.04 eV at worst."], "outcome": "The top is a saddle that was converged on DFT's forces, with a negative curvature along its mode. DFT relaxations from its two sides gave the structures before and after it. Those could stop at 0.05 eV/Å, so either may be a shelf and no true minimum.", "top_above_the_reactants_eV": {"covered": {"rev-vdW-DF2": 0.83, "r²SCAN+rVV10": 0.75, "optB88-vdW": 0.98, "RPBE": 1.46, "range": "0.71 eV, 71% of their mean size (0.23 eV without RPBE)"}}, "top_above_the_free_molecule_eV": {"covered": {"rev-vdW-DF2": 0.2, "r²SCAN+rVV10": 0.3, "optB88-vdW": 0.07, "RPBE": 1.31, "range": "1.24 eV, 264% of their mean size (0.23 eV without RPBE)", "signs": "agree"}}, "top_above_the_products_eV": {"covered": {"rev-vdW-DF2": 1.21, "r²SCAN+rVV10": 1.39, "optB88-vdW": 1.16, "RPBE": 0.83, "range": "0.56 eV, 49% of their mean size (0.23 eV without RPBE)"}}, "reaction_energy_eV": {"covered": {"r²SCAN+rVV10": -0.65, "optB88-vdW": -0.19, "RPBE": 0.62, "signs": "differ, but only by RPBE's"}, "clean": {"rev-vdW-DF2": -1.43, "r²SCAN+rVV10": -2.02, "optB88-vdW": -1.06, "RPBE": -1.11}}, "rates": {"about": "By transition-state theory, at kT/h over the highest in free energy of the top and the two sides, with no tunnelling, diffusion or count of equivalent paths. Where two fragments meet, a constant is per site, and is to be multiplied by both coverages. The adsorbate's atoms vibrate harmonically on a rigid slab, with imaginary modes and those under 50 cm⁻¹ raised to that, which understates the entropy of what is loosely bound. They leave out the layer's own vibrations and the entropy of its arrangements.", "°C": [200, 300, 400], "forward": {"rev-vdW-DF2_zero_point_change_to_the_top_eV": -0.1, "rev-vdW-DF2_prefactor_over_the_top_at_300_°C_per_s": "2.8e+11", "log10_rate_constant_per_s": {"rev-vdW-DF2": [3.6, 5.0, 6.0], "r²SCAN+rVV10": [4.5, 5.7, 6.6], "optB88-vdW": [2.1, 3.7, 4.9], "RPBE": [-3.1, -0.5, 1.3], "range": [7.6, 6.2, 5.3], "range_without_RPBE": [2.4, 2.0, 1.7]}}, "backward": {"rev-vdW-DF2_zero_point_change_to_the_top_eV": -0.09, "rev-vdW-DF2_prefactor_over_the_top_at_300_°C_per_s": "4.6e+13", "log10_rate_constant_per_s": {"rev-vdW-DF2": [1.6, 3.8, 5.3], "r²SCAN+rVV10": [-0.3, 2.2, 4.0], "optB88-vdW": [2.1, 4.2, 5.7], "RPBE": [5.6, 7.1, 8.2], "range": [5.9, 4.9, 4.2], "range_without_RPBE": [2.4, 2.0, 1.7]}}, "from_the_gas": {"about": "Of an ideal gas that is trapped at every collision, and then either leaves or takes this step, on 15 sites a nm². It assumes a free way to where the path begins, which may be a ready hole in the layer, so the real chance may be orders of magnitude lower.", "collisions_per_site_and_s_at_10_Pa": [10000.0, 9300.0, 8600.0], "log10_chance_per_collision_if_the_way_in_is_free": {"rev-vdW-DF2": [-5.1, -4.7, -4.4], "r²SCAN+rVV10": [-6.2, -5.6, -5.2], "optB88-vdW": [-3.8, -3.6, -3.5], "RPBE": [-17.0, -14.5, -12.7], "range": [13.2, 10.9, 9.2], "range_without_RPBE": [2.4, 2.0, 1.7]}}}, "in_rev-vdW-DF2": {"apart": {"Si2H6*": "it lies clear of the slab", "H*": "H to 1 Co and 1 Si", "SiH3SiH2*": "Si to 1 Co and 1 Si"}, "along_the_path": {"before": {"eV_against_the_top_on_the_structures_mesh": -0.78, "parting_Si1–H4_Å": 1.5, "bonded": "it lies clear of the slab"}, "top": {"eV_against_the_top_on_the_structures_mesh": 0.0, "parting_Si1–H4_Å": 1.7, "bonded": "Si to 1 Si; H to 1 Si"}, "after": {"eV_against_the_top_on_the_structures_mesh": -1.01, "parting_Si1–H4_Å": 2.94, "bonded": "Si to 1 Co and 1 Si; H to 1 Si"}}, "at_the_top": {"bonds_to_the_slab_Å": {"Si1–Si(s)": [2.68], "H4–Si(s)": [1.68]}, "own_bonds_Å": {"Si1–H2": 1.5, "Si1–H3": 1.5, "Si1–H4": 1.7, "Si1–Si5": 2.44, "Si5–H6": 1.51, "Si5–H7": 1.5, "Si5–H8": 1.51}, "bader_charge_e": -0.46, "bader_charges_e": {"Si1": 1.81, "H2": -0.64, "H3": -0.64, "H4": -0.68, "Si5": 1.68, "H6": -0.67, "H7": -0.67, "H8": -0.67}, "work_function_eV": {"the_layer_alone": 2.35, "with_it": 2.91}, "wavenumbers_cm-1": "184i 60 75 127 130 156 216 285 310 394 443 590 714 755 852 912 916 930 1327 2025 2065 2074 2084 2091", "to_the_nearest_spectators_Å": ["H6–H(l) 2.15", "H2–H(l) 2.85", "Si1–H(l) 3.07"]}}, "notes": ["Some of the clean face's values are from a cell of another width.", "On the clean face, the Si–H distance is already 2.05 Å in the minimum before the saddle, which is past what counts as a bond. ", "Where a top lies below the reactants or the products, the barrier is only the rise to the higher of those."], "notes_on_the_results": {"doubts": ["SiH3SiH2* on the clean face is 0.34 eV higher in rev-vdW-DF2 in the lowest pose found with no bond past the usual limit."]}, "run_times": ["a search for a fragment's layers with the learned potential PET-MAD (249 atoms): 7,604 s on 16 vCPUs (AMD EPYC).", "anneals by molecular dynamics, and relaxations with a learned potential, and not DFT (204 atoms): 134 s on one shared H100.", "relaxations with a learned potential, and not DFT (204 atoms): 2 s on one shared H100.", "rev-vdW-DF2 relaxation of a slab in our DFT code, 4 runs (204 atoms): 276 to 642 s each on 16 vCPUs (AMD EPYC).", "rev-vdW-DF2 single point on a slab in our DFT code, with a search for lower electronic states, 2 runs (204 to 212 atoms): 430 to 492 s each on 32 vCPUs (AMD EPYC, Intel Xeon).", "a search for a fragment's poses with the learned potential PET-MAD (152 atoms): 424 s on 16 vCPUs (AMD EPYC).", "a search for a step's saddles with the learned potential PET-MAD, 2 runs (152 to 212 atoms): 3,228 to 7,200 s each on 16 vCPUs (AMD EPYC, Intel Xeon).", "a search for a fragment's poses among spectators with the learned potential PET-MAD (212 atoms): 1,272 s on 16 vCPUs (AMD EPYC).", "rev-vdW-DF2 search for a saddle and its ends in our DFT code, with the learned potential PET-MAD choosing the steps (212 atoms): 3,166 s on 16 vCPUs (Intel Xeon).", "r²SCAN+rVV10 single point on a slab in our DFT code, with a search for lower electronic states, 2 runs (204 to 212 atoms): 238 to 687 s each on 32 vCPUs (AMD EPYC, Intel Xeon).", "optB88-vdW single point on a slab in our DFT code, with a search for lower electronic states, 2 runs (204 to 212 atoms): 70 to 76 s each on 32 vCPUs (AMD EPYC).", "RPBE single point on a slab in our DFT code, with a search for lower electronic states, 2 runs (204 to 212 atoms): 49 to 142 s each on 32 vCPUs (AMD EPYC, Intel Xeon).", "rev-vdW-DF2 single point on a slab in our DFT code, with a search for lower electronic states (204 atoms): 116 s on 16 vCPUs (Intel Xeon).", "rev-vdW-DF2 force constants of an adsorbate by finite differences in our DFT code, 2 runs (212 atoms): 519 to 958 s each on 16 vCPUs (AMD EPYC, Intel Xeon)."]}